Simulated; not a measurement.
{"formula": "C2H12FeN10O6", "space_group": "P-1", "property": "phonon spectrum", "method": {"name": "harmonic phonons by finite displacements in r²SCAN+rVV10", "program": "The DFT code for the forces and phonopy 4.13 for the interpolation, with our own scripts for the force constants and sums", "known_error": "In our tests on crystals that r²SCAN makes magnetic metals, the highest optical frequency at Γ, without any longitudinal shift, was typically 4% from the measured one and at worst 19% (12 crystals), but it gave a stable ferromagnet (hcp Co) a large imaginary mode in two programs."}, "notes": ["The force constants are from frozen waves at 8 distinct wavevectors, on a superlattice that is at least 12 Å across. The softest waves were calculated again with more k-points.", "The electrons are smeared by 0.15 eV, which weakens any anomaly that comes from the Fermi surface.", "The sums over the modes are given whether or not the crystal survives to each temperature, and leave out anharmonicity, thermal expansion, the electrons' part and the spins' part.", "The k-points can move a metal's low modes far: in our tests a denser mesh raised one by half in one metal, and made a large imaginary one real in another.", "An instability that the Fermi surface causes between the calculated wavevectors could be missed, as could a weak one to a uniform strain.", "The Debye temperature is that of a Debye spectrum with the same mean frequency, and can lie far from the usual one, which rests on the sound waves.", "The dispersion's lines are in the reciprocal axes of the conventional cell, and run from Γ up to the wave that doubles the primitive cell. A point with * is interpolated, which is least sure for the lowest branches, and can make a real mode imaginary. Only the lowest and the highest modes are listed, and … stands for the rest.", "Wavevectors q are in the reciprocal axes of the conventional cell.", "The remaining notes are on the crystal's structure and ground state.", "Without a U, r²SCAN+rVV10 can turn an insulating salt or complex with moments into a metal.", "r²SCAN+rVV10 can give a metal moments that are too large, or that the real one lacks, and can choose the wrong order."], "caution": "Some of these results are doubtful; see the notes after them.", "structure": {"cell": {"a": 6.11, "b": 6.64, "c": 7.567, "alpha": 77.64, "beta": 74.96, "gamma": 70.91}, "sites": [["Fe", "1a", 0, 0, 0], ["C", "2i", 0.2005, 0.1251, 0.5663], ["O", "2i", 0.1347, 0.2165, 0.0542], ["O", "2i", 0.3385, 0.8004, 0.9285], ["O", "2i", 0.3608, 0.4538, 0.7996], ["N", "2i", 0.0246, 0.1499, 0.719], ["N", "2i", 0.1141, 0.6814, 0.5228], ["N", "2i", 0.1147, 0.2295, 0.4148], ["N", "2i", 0.1688, 0.728, 0.3431], ["N", "2i", 0.4266, 0.0092, 0.579], ["H", "2i", 0.1574, 0.22, 0.1781], ["H", "2i", 0.2239, 0.305, 0.9584], ["H", "2i", 0.2903, 0.5208, 0.69], ["H", "2i", 0.341, 0.6629, 0.8933], ["H", "2i", 0.4173, 0.8715, 0.812], ["H", "2i", 0.4702, 0.6226, 0.2422]], "relaxed_in": "r²SCAN+rVV10", "starting_structure": "a measured one from the Crystallography Open Database"}, "values": {"has_imaginary_modes": null, "highest_frequency_cm-1": 3344, "optical_frequencies_at_gamma_cm-1": [83, 95, 98, 121, 124, 141, 156, 158, 162, 177, 186, 192, 202, 210, 212, 216, 226, 227, 245, 258, 264, 267, 284, 312, 327, 364, 386, 421, 422, 437, 454, 479, 587, 604, 623, 671, 700, 724, 728, 738, 751, 753, 766, 769, 789, 792, 825, 830, 882, 890, 908, 936, 956, 958, 975, 1036, 1063, 1064, 1088, 1102, 1109, 1143, 1151, 1191, 1193, 1255, 1260, 1362, 1376, 1387, 1440, 1476, 1635, 1641, 1651, 1664, 1678, 1688, 3040, 3048, 3090, 3090, 3199, 3201, 3214, 3223, 3249, 3271, 3337, 3343], "frequencies_at_zone_boundary_cm-1": {"q = (1/2, 0, 1/2)": [31, 59, 72, 79, 92, 101, 106, 132, 152, 154, 157, 160, 170, 183, 183, 207, 213, 214, 219, 229, 232, 248, 257, 261, 270, 275, 315, 316, 370, 395, 418, 420, 438, 442, 479, 583, 605, 622, 684, 687, 721, 724, 738, 746, 762, 765, 772, 785, 816, 826, 835, 887, 891, 904, 942, 943, 948, 961, 1041, 1061, 1066, 1086, 1100, 1102, 1147, 1149, 1190, 1193, 1256, 1260, 1311, 1372, 1384, 1440, 1478, 1637, 1639, 1655, 1658, 1679, 1687, 3041, 3045, 3088, 3096, 3200, 3203, 3216, 3218, 3249, 3286, 3339, 3340], "q = (0, 0, 1/2)": [33, 62, 70, 81, 87, 114, 123, 131, 152, 156, 158, 166, 173, 180, 192, 201, 202, 205, 216, 230, 239, 241, 257, 272, 276, 282, 305, 321, 368, 384, 419, 430, 439, 445, 478, 582, 614, 622, 674, 692, 723, 730, 742, 752, 756, 764, 767, 778, 805, 827, 829, 884, 886, 911, 934, 947, 960, 972, 1035, 1064, 1068, 1086, 1106, 1111, 1141, 1156, 1192, 1193, 1256, 1261, 1357, 1384, 1389, 1441, 1483, 1635, 1642, 1654, 1658, 1680, 1688, 3039, 3049, 3084, 3107, 3199, 3209, 3221, 3222, 3249, 3266, 3336, 3344], "q = (1/2, 0, 0)": [38, 62, 71, 88, 95, 101, 111, 127, 149, 156, 156, 166, 172, 180, 186, 206, 206, 213, 220, 233, 239, 244, 251, 269, 272, 292, 307, 317, 374, 394, 414, 431, 436, 439, 478, 588, 602, 626, 681, 686, 725, 727, 736, 740, 763, 769, 771, 797, 806, 830, 831, 885, 892, 905, 934, 941, 958, 962, 1042, 1063, 1066, 1086, 1102, 1111, 1144, 1154, 1191, 1193, 1257, 1260, 1325, 1375, 1385, 1440, 1484, 1632, 1643, 1653, 1664, 1677, 1688, 3041, 3045, 3086, 3100, 3204, 3206, 3214, 3223, 3250, 3278, 3340, 3340], "q = (0, 1/2, 0)": [48, 63, 66, 79, 91, 96, 105, 119, 132, 147, 159, 164, 181, 190, 201, 202, 206, 213, 215, 225, 228, 232, 258, 267, 275, 279, 303, 334, 372, 390, 420, 422, 438, 448, 482, 576, 603, 623, 676, 696, 725, 728, 738, 753, 756, 763, 770, 780, 807, 826, 834, 886, 891, 906, 931, 952, 957, 966, 1035, 1064, 1064, 1087, 1101, 1105, 1142, 1152, 1191, 1193, 1255, 1260, 1333, 1371, 1387, 1439, 1476, 1637, 1639, 1648, 1661, 1683, 1693, 3046, 3059, 3082, 3096, 3196, 3206, 3216, 3218, 3249, 3272, 3337, 3343], "q = (1/2, 1/2, 1/2)": [52, 77, 93, 94, 99, 103, 109, 116, 133, 143, 159, 166, 167, 178, 201, 202, 203, 212, 220, 220, 231, 240, 260, 266, 277, 281, 308, 320, 369, 388, 421, 425, 433, 442, 485, 582, 597, 629, 674, 693, 717, 727, 738, 743, 764, 765, 775, 794, 794, 827, 836, 879, 899, 908, 934, 939, 958, 961, 1046, 1062, 1064, 1086, 1101, 1103, 1147, 1148, 1191, 1193, 1257, 1259, 1322, 1372, 1386, 1439, 1478, 1637, 1638, 1653, 1657, 1681, 1693, 3045, 3060, 3083, 3094, 3199, 3205, 3215, 3219, 3249, 3276, 3341, 3343], "q = (0, 1/2, 1/2)": [59, 72, 77, 79, 92, 94, 125, 128, 139, 150, 165, 169, 177, 179, 188, 205, 212, 222, 222, 223, 227, 240, 254, 271, 272, 290, 299, 326, 371, 391, 415, 428, 438, 444, 483, 585, 599, 622, 680, 689, 724, 728, 740, 758, 759, 767, 768, 789, 793, 829, 834, 879, 891, 914, 936, 949, 950, 968, 1036, 1064, 1065, 1086, 1106, 1109, 1139, 1158, 1190, 1194, 1256, 1261, 1344, 1377, 1388, 1440, 1482, 1634, 1642, 1651, 1658, 1680, 1696, 3044, 3056, 3086, 3098, 3202, 3206, 3222, 3223, 3250, 3266, 3336, 3343], "q = (1/2, 1/2, 0)": [63, 79, 81, 93, 96, 102, 103, 128, 138, 148, 161, 166, 171, 174, 193, 207, 211, 215, 218, 225, 235, 240, 244, 268, 273, 292, 307, 327, 375, 388, 420, 428, 435, 438, 482, 584, 613, 616, 680, 684, 725, 727, 740, 740, 765, 770, 770, 787, 801, 827, 837, 882, 896, 904, 934, 946, 949, 964, 1045, 1064, 1065, 1087, 1104, 1110, 1145, 1153, 1191, 1192, 1257, 1260, 1333, 1375, 1386, 1440, 1485, 1632, 1645, 1646, 1663, 1682, 1691, 3044, 3056, 3086, 3096, 3205, 3206, 3218, 3222, 3249, 3271, 3339, 3342]}, "dispersion_cm-1": {"(ζ, 0, 0)": {"ζ = 0": [0, 0, 0, 83, 95, 98, 121, 124, 141, 156, 158, 162, 177, 186, 192, 202, 210, "…", 3223, 3249, 3271, 3337, 3343], "ζ = 1/4*": [21, 48, 76, 87, 92, 95, 110, 126, 146, 151, 161, 163, 173, 185, 187, "…", 3223, 3249, 3275, 3338, 3342], "ζ = 1/2": [38, 62, 71, 88, 95, 101, 111, 127, 149, 156, 156, 166, 172, 180, 186, "…", 3223, 3250, 3278, 3340, 3341]}, "(0, ζ, 0)": {"ζ = 0": [0, 0, 0, 83, 95, 98, 121, 124, 141, 156, 158, 162, 177, 186, 192, 202, 210, "…", 3223, 3249, 3271, 3337, 3343], "ζ = 1/4*": [31, 34, 51, 80, 93, 99, 119, 121, 132, 149, 159, 162, 179, 191, 195, "…", 3221, 3249, 3271, 3337, 3343], "ζ = 1/2": [48, 63, 66, 79, 91, 96, 105, 119, 132, 147, 159, 164, 181, 190, 201, "…", 3218, 3249, 3272, 3337, 3343]}, "(0, 0, ζ)": {"ζ = 0": [0, 0, 0, 83, 95, 98, 121, 124, 141, 156, 158, 162, 177, 186, 192, 202, 210, "…", 3223, 3249, 3271, 3337, 3343], "ζ = 1/4*": [19, 37, 80, 83, 87, 94, 123, 125, 136, 157, 159, 165, 169, 190, 194, "…", 3223, 3249, 3269, 3337, 3344], "ζ = 1/2": [33, 62, 70, 81, 87, 114, 123, 131, 152, 156, 158, 166, 173, 180, 192, "…", 3222, 3249, 3266, 3336, 3344]}}, "density_of_states": {"bin_width_cm-1": 200, "percent_of_modes": [16, 16, 7, 13, 10, 11, 5, 2, 6, 0, 0, 0, 0, 0, 0, 5, 8]}, "mean_frequency_cm-1": 1023, "mean_frequency_by_element_cm-1": {"Fe": 213, "C": 942, "O": 416, "N": 708, "H": 1671}, "debye_temperature_of_the_mean_frequency_K": 1963, "widest_gap_cm-1": 1343, "branch_groups": [{"branches": 28, "range_cm-1": [0, 339], "kinetic_energy_percent": {"O": 47, "N": 35}}, {"branches": 1, "range_cm-1": [364, 375], "kinetic_energy_percent": {"N": 77, "C": 13}}, {"branches": 1, "range_cm-1": [384, 395], "kinetic_energy_percent": {"O": 88}}, {"branches": 4, "range_cm-1": [414, 454], "kinetic_energy_percent": {"O": 41, "N": 40}}, {"branches": 1, "range_cm-1": [478, 485], "kinetic_energy_percent": {"O": 67, "Fe": 22}}, {"branches": 1, "range_cm-1": [576, 588], "kinetic_energy_percent": {"N": 50, "H": 44}}, {"branches": 2, "range_cm-1": [597, 629], "kinetic_energy_percent": {"H": 74, "N": 22}}, {"branches": 2, "range_cm-1": [671, 700], "kinetic_energy_percent": {"H": 95}}, {"branches": 2, "range_cm-1": [717, 730], "kinetic_energy_percent": {"N": 81, "H": 17}}, {"branches": 7, "range_cm-1": [736, 816], "kinetic_energy_percent": {"H": 51, "N": 30, "C": 18}}, {"branches": 2, "range_cm-1": [825, 837], "kinetic_energy_percent": {"H": 92}}, {"branches": 3, "range_cm-1": [879, 914], "kinetic_energy_percent": {"H": 76, "N": 18}}, {"branches": 4, "range_cm-1": [931, 975], "kinetic_energy_percent": {"H": 84, "N": 11}}, {"branches": 1, "range_cm-1": [1034, 1046], "kinetic_energy_percent": {"H": 96}}, {"branches": 2, "range_cm-1": [1061, 1068], "kinetic_energy_percent": {"N": 88, "C": 10}}, {"branches": 1, "range_cm-1": [1085, 1088], "kinetic_energy_percent": {"H": 94}}, {"branches": 2, "range_cm-1": [1099, 1111], "kinetic_energy_percent": {"N": 98}}, {"branches": 2, "range_cm-1": [1139, 1158], "kinetic_energy_percent": {"N": 98}}, {"branches": 2, "range_cm-1": [1189, 1194], "kinetic_energy_percent": {"N": 99}}, {"branches": 2, "range_cm-1": [1255, 1261], "kinetic_energy_percent": {"N": 99}}, {"branches": 1, "range_cm-1": [1311, 1362], "kinetic_energy_percent": {"N": 94}}, {"branches": 2, "range_cm-1": [1371, 1389], "kinetic_energy_percent": {"C": 66, "N": 34}}, {"branches": 1, "range_cm-1": [1439, 1441], "kinetic_energy_percent": {"C": 63, "N": 36}}, {"branches": 1, "range_cm-1": [1476, 1485], "kinetic_energy_percent": {"C": 77, "N": 23}}, {"branches": 4, "range_cm-1": [1632, 1664], "kinetic_energy_percent": {"H": 94}}, {"branches": 2, "range_cm-1": [1677, 1696], "kinetic_energy_percent": {"H": 94}}, {"branches": 2, "range_cm-1": [3039, 3060], "kinetic_energy_percent": {"H": 93}}, {"branches": 2, "range_cm-1": [3082, 3107], "kinetic_energy_percent": {"H": 94}}, {"branches": 4, "range_cm-1": [3196, 3224], "kinetic_energy_percent": {"H": 94}}, {"branches": 1, "range_cm-1": [3248, 3250], "kinetic_energy_percent": {"H": 92}}, {"branches": 1, "range_cm-1": [3266, 3286], "kinetic_energy_percent": {"H": 92}}, {"branches": 2, "range_cm-1": [3336, 3344], "kinetic_energy_percent": {"H": 95}}], "zero_point_energy_meV_per_atom": 190.3, "vibrational_free_energy_meV_per_atom": {"50 K": 190, "100 K": 189, "200 K": 184, "298 K": 174, "600 K": 123, "1000 K": 15}, "vibrational_entropy_J_per_K_mol_atoms": {"50 K": 1.0, "100 K": 3.1, "200 K": 7.5, "298 K": 11.3, "600 K": 21.0, "1000 K": 30.4}, "isochoric_heat_capacity_J_per_K_mol_atoms": {"50 K": 1.9, "100 K": 4.6, "200 K": 8.2, "298 K": 11.0, "600 K": 16.6, "1000 K": 20.1}, "isochoric_specific_heat_at_298_K_J_per_g_K": 1.04, "mean_on_site_force_constant_N_per_m": {"Fe": 217, "C": 804, "O": 534, "N": 587, "H": 236}, "rms_displacement_along_one_axis_at_298_K_Å": null, "rms_displacement_along_one_axis_at_0_K_Å": null, "rms_displacement_by_axis_at_298_K_Å": null}, "ground_state": {"method": "r²SCAN+rVV10", "program": "dft", "energy_above_hull_meV_per_atom": 223, "magnetic_order": "ferromagnetic", "kind_of_order_is_decided_in_this_method": false}, "notes_on_the_results": {"notes": ["The zone's boundary is listed only where a wave doubles the cell. The softest mode there has 46% of its kinetic energy on O, 24% on N and 21% on Fe.", "A mode at Γ or on the zone's boundary is too soft, beside the calculation's noise, to be sure of its frequency or that it's real, so the displacements are unsettled and may be far off, and the sums at 50 to 200 K are less sure than the rest.", "It's calculated as a metal, without LO–TO splitting, so if the real crystal has a gap, the top of each band of modes may be too low.", "The forces are those of its calculated ferromagnetic order at 0 K.", "The remaining notes are on the crystal's structure and ground state.", "Its volume ends 9% smaller than in the measured structure from which it began. The calculation leaves out thermal and zero-point expansion.", "The magnetic order is undecided, since the lowest states are too close to rank with confidence."]}, "run_times": {"this_property": ["r²SCAN+rVV10 single point, 626 runs (spin-polarised): from 36 s (31 atoms, 192 k-points) to 8.4 min (62 atoms, 192 k-points) on 16 vCPUs, summing to 27 h.", "phonopy, phonon spectrum and thermal properties from given force constants (31 atoms): 3 s on 4 vCPUs (AMD EPYC).", "phonopy, phonon density of states from given force constants (31 atoms): 2 s on 4 vCPUs (AMD EPYC).", "phonopy, phonon dispersion from given force constants (31 atoms): 1 s on 4 vCPUs (AMD EPYC).", "Together these used 437 vCPU-hours."]}}